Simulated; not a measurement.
{"formula": "K", "space_group": "Im-3m", "property": "the bulk modulus, at the volume where the RPA's energy is least", "method": {"name": "the RPA on the bulk modulus, starting from the crystal as relaxed in r²SCAN", "program": "our DFT code", "by_quantity": ["bulk modulus: RPA"], "in_general": "Exact exchange plus correlation in the random-phase approximation (RPA), on r²SCAN's orbitals, at five volumes, without vibrations. The ground state's own method gives the curve's shape. Against measurements listed by Goldzak et al. (2022) and Levämäki et al. (2014), it missed on average by 2% for seven simple insulators, 4% for ten nonmagnetic transition metals and 7% for five soft metals. r²SCAN missed by 3, 8 and 6%. VASP gives the exchange and correlation energies, or our DFT code for a soft metal, and in a check the other repeats them. Our own scripts choose the cells, combine and extrapolate the runs, and fit the curve.", "caveats": ["The error is judged from the energies' scatter and their changes with the settings, and from the error of the volume, on which a modulus depends steeply. It leaves out the RPA's own error."]}, "notes": ["Our DFT code calculated the energy by the RPA, with exact exchange, on r²SCAN's orbitals, at 62.54, 69.12, 76.39, 84.43 and 93.31 Å³ per atom.", "The error is judged from the energies' scatter and their changes with the settings, and from the error of the volume, on which a modulus depends steeply. It leaves out the RPA's own error. The calculations went as far as 512 k-points."], "structure": {"cell": {"a": 5.346}, "sites": [["K", "2a", 0, 0, 0]], "relaxed_in": "r²SCAN", "starting_structure": "a measured one from the Crystallography Open Database"}, "values": {"bulk_modulus_by_the_RPA_in_GPa": 4}, "notes_on_the_results": {"notes": ["Bulk modulus by the RPA: 4 ± 1 GPa, at zero pressure and without vibrations. That is at 69.21 Å³ per atom, where its energy is least.", "From the same cells r²SCAN gives 3 GPa, at its own 76.39 Å³ per atom, and 5 at the RPA's volume. The two methods' own moduli differ by no more than the error, so this doesn't settle which is the larger.", "At those volumes the RPA's energy lies 10, 0, 8, 32 and 68 meV per atom above the lowest of them, and r²SCAN's figures are 37, 9, 0, 8 and 29.", "r²SCAN's curve is scaled and tilted to fit the RPA's energies, which scatter about it by under 0.1 meV per atom. The symmetry is kept, so nothing here tests whether the crystal is stable."], "on_the_method": {"uncertainty_of_the_calculation": {"bulk modulus": "0.48 GPa"}}}, "run_times": {"this_calculation": ["Our DFT code, r²SCAN relaxation in a fixed cell, 5 runs (1 atom, 14×14×14 k-mesh, 1 step): 5 to 12 s each on 4 vCPUs (AMD EPYC), summing to 38 s.", "Our DFT code, RPA@r²SCAN total energy at reduced cutoffs with its ground state, 9 runs (1 atom, 200 eV response cutoff): from 2.7 min (6×6×6 k-mesh, 192 empty bands) to 30 min (8×8×8 k-mesh, 192 empty bands) on 16 vCPUs, summing to 2.1 h.", "Our DFT code, RPA@r²SCAN total energy at reduced cutoffs with its ground state (1 atom, 8×8×8 k-mesh, 212 empty bands, 200 eV response cutoff): 41 min on 32 vCPUs (Intel Xeon).", "Our DFT code, r²SCAN single point, 5 runs (1 atom, 800 eV cutoff): from 5 s (21×21×21 k-mesh) to 10 s (24×24×24 k-mesh) on 4 vCPUs (AMD EPYC), summing to 33 s.", "Our DFT code, RPA@r²SCAN total energy with its ground state, 2 runs (1 atom, 6×6×6 k-mesh, 400 eV response cutoff): 7.9 min (402 empty bands) and 14 min (444 empty bands) on 16 vCPUs (Intel Xeon).", "Our DFT code, RPA@r²SCAN total energy with its ground state, 3 runs (1 atom, 6×6×6 k-mesh, 400 eV response cutoff): from 4.0 min (491 empty bands) to 6.6 min (599 empty bands) on 32 vCPUs (AMD EPYC), summing to 15 min.", "Together these used 70 vCPU-hours."]}}